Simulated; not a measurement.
{"formula": "Nb2Te3O11", "space_group": "P2_12_12", "property": "dielectric response", "method": {"name": "r²SCAN perturbation theory, at 0 K", "program": "dft", "known_error": "In our tests against measurements, in r²SCAN, electronic permittivities under 5, in transition metals' compounds, were typically 10% off (4 crystals)."}, "notes": ["The indices and the reflectance, at normal incidence, hold well below the gap and above the vibrations, and the polarisability is by Clausius and Mossotti's relation. A single permittivity is a mean over directions, and the single index and the reflectance follow from the mean electronic permittivity. The principal indices are listed lowest first, and the birefringence is their spread.", "Tensors have x along a and y in the plane of a and b, and a Born tensor is that of the atom at its site's listed position, with a row for each direction of the field. An element's sites are numbered in the structure's order.", "The listed frequencies are harmonic, at Γ and transverse, with each degenerate set given once, and a negative one is imaginary. Stability away from Γ wasn't calculated.", "The values leave out spin–orbit coupling.", "The remaining notes are on the crystal's structure and ground state.", "In a wide-gap oxide of Ti, V, Nb, Ta, Mo or W, the gap in r²SCAN is typically 0 to 15% below the measured edge of absorption, by our tests."], "caution": "Some of these results are doubtful; see the notes after them.", "values": {"static_permittivity": null, "electronic_permittivity": 4.49, "ionic_permittivity": null, "refractive_index": 2.12, "principal_refractive_indices": [2.028, 2.113, 2.214], "birefringence": 0.186, "reflectance_below_the_gap": 0.129, "electronic_polarisability_Å3_per_formula_unit": 31.8, "static_permittivity_tensor": null, "electronic_permittivity_tensor": [[4.46, 0, 0], [0, 4.9, 0], [0, 0, 4.11]], "born_charges_e": [{"site": "Nb", "mean": 7.3, "tensor": [[7.38, 0.59, 0.5], [-0.73, 7.88, -0.59], [0.02, 0.16, 6.64]]}, {"site": "Te1", "mean": 4.95, "tensor": [[5.18, 0.82, 0], [1.27, 6.4, 0], [0, 0, 3.29]]}, {"site": "Te2", "mean": 3.88, "tensor": [[3.86, -0.28, -1.02], [-0.23, 4.37, 0.12], [-0.25, -0.18, 3.42]]}, {"site": "O1", "mean": -2.93, "tensor": [[-2.55, 2.16, 0], [2.82, -5.35, 0], [0, 0, -0.88]]}, {"site": "O2", "mean": -2.47, "tensor": [[-4.44, -1.58, 0.29], [-1.39, -1.97, 0.16], [0.7, 0.36, -1.0]]}, {"site": "O3", "mean": -2.23, "tensor": [[-1.53, -1.59, 0.7], [-1.16, -3.72, 1.12], [0.01, 0.41, -1.45]]}, {"site": "O4", "mean": -2.52, "tensor": [[-3.94, 1.58, 1.29], [1.21, -1.85, -0.6], [0.55, -0.24, -1.77]]}, {"site": "O5", "mean": -2.59, "tensor": [[-1.17, -0.12, -0.42], [0.04, -1.42, 0.42], [-0.26, 0.22, -5.19]]}, {"site": "O6", "mean": -2.39, "tensor": [[-1.49, -0.66, 0.3], [-0.37, -3.83, 1.24], [-0.12, 0.54, -1.85]]}], "infrared_active_frequencies_cm-1": [-16, 46, 47, 57, 76, 79, 89, 93, 107, 109, 116, 125, 131, 138, 146, 146, 161, 161, 164, 170, 193, 204, 207, 209, 211, 214, 224, 229, 243, 252, 261, 277, 277, 281, 283, 298, 302, 302, 330, 336, 346, 348, 352, 361, 363, 367, 374, 382, 410, 435, 436, 454, 475, 578, 581, 619, 639, 650, 656, 674, 678, 678, 681, 771, 803, 819, 842, 886, 929, 932], "permittivity_that_each_adds": null, "other_optical_frequencies_cm-1": [59, 67, 98, 100, 143, 162, 190, 214, 226, 264, 275, 294, 301, 318, 353, 391, 435, 445, 656, 672, 681, 814, 875], "highest_polar_longitudinal_frequency_cm-1": 952}, "structure": {"cell": {"a": 7.8, "b": 15.764, "c": 4.028}, "sites": [["Nb", "4c", 0.1284, 0.3983, 0.2523], ["Te", "2a", 0, 0, 0.1372], ["Te", "4c", 0.1902, 0.2032, 0.8587], ["O", "2b", 0, 0.5, 0.1959], ["O", "4c", 0.0819, 0.6722, 0.2114], ["O", "4c", 0.1366, 0.1148, 0.1597], ["O", "4c", 0.1461, 0.9563, 0.8063], ["O", "4c", 0.1485, 0.3933, 0.697], ["O", "4c", 0.2486, 0.782, 0.8123]], "relaxed_in": "r²SCAN", "starting_structure": "a measured one from the Crystallography Open Database"}, "ground_state": {"method": "r²SCAN", "program": "dft", "energy_above_hull_meV_per_atom": 0, "magnetic_order": "none"}, "notes_on_the_results": {"notes": ["The static permittivity is too unsure to count as a result. A polar vibration, at 16i cm⁻¹, is too near zero to tell whether the crystal would distort, since for such a vibration a real frequency under 27 cm⁻¹ can't be told from an imaginary one. From the electrons and the real vibrations alone, the static permittivity would be 17.9 along a, 29.0 along b and 8.84 along c, with a mean of 18.6.", "The lowest optical vibration's kinetic energy is 67% O and 25% Te, and the highest one's 96% O.", "By site, the lowest vibration's kinetic energy is 33% O2, 16% Te2 and 12% O3."]}, "run_times": {"this_property": ["r²SCAN DFPT Γ-point phonons, permittivity and Born charges with their ground state (32 atoms, 16 k-points, further k-points of its own for the field's response): 2.4 min on 16 vCPUs (AMD EPYC).", "r²SCAN DFPT Γ-point phonons with their ground state (32 atoms, 80 k-points): 8.1 min on 16 vCPUs (AMD EPYC).", "Together these used 2.8 vCPU-hours."]}}